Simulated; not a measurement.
{"formula": "LaYO3", "space_group": "P2_1/m", "property": "band gap under pressure", "method": {"name": "r²SCAN, from cells of slightly less and more volume with the shape and atoms relaxed, at 0 K", "program": "dft", "known_error": "In our tests of r²SCAN on nine mostly stiff crystals without moments, the gap's dE/d ln V was on average 1.0 eV from the measured one and its dE/dP 7 meV per GPa, though a soft crystal's error per GPa can be many times that."}, "notes": ["The remaining notes are on the crystal's structure and ground state.", "The gap in r²SCAN is typically 20 to 30% too narrow, by our tests."], "caution": "The crystal's structure or ground state is in some doubt; see the notes after the results.", "values": {"gap_slope_with_pressure_meV_per_GPa": -34.6, "gap_slope_with_log_volume_eV": 2.88, "least_direct_gap_slope_with_log_volume_eV": 3.28, "hydrostatic_bulk_modulus_GPa": 83.3}, "structure": {"cell": {"a": 5.818, "b": 3.965, "c": 8.258, "beta": 100.87}, "sites": [["La", "2e", 0.2248, 0.25, 0.3928], ["Y", "2e", 0.3946, 0.25, 0.833], ["O", "2e", 0.0651, 0.25, 0.6587], ["O", "2e", 0.4341, 0.25, 0.1156], ["O", "2e", 0.5532, 0.25, 0.6183]], "relaxed_in": "r²SCAN", "starting_structure": "a calculated one from the Alexandria database"}, "ground_state": {"method": "r²SCAN", "program": "dft", "energy_above_hull_meV_per_atom": 97, "band_gap_eV": 3.24, "magnetic_order": "none"}, "notes_on_the_results": {"notes": ["With 2% less and more volume (steps of 0.02 in ln V), and the shape and atoms relaxed, the pressure changes by +1.79 and −1.55 GPa, which is a bulk modulus of 83.3 GPa. Each 1% of volume changes a by 0.39%, b by 0.23% and c by 0.48%, and the angles too.", "The r²SCAN gap changes by −61 meV when squeezed and by +55 meV when stretched, so dE/d ln V is 2.88 eV and dE/dP is −34.6 meV per GPa.", "The least direct gap changes by −66 meV when squeezed and by +65 meV when stretched, so its dE/d ln V is 3.28 eV and its dE/dP is −39.3 meV per GPa.", "The remaining notes are on the crystal's structure and ground state.", "Another structure of this formula, one from the Materials Project in space group Pnma, lies 81 meV per atom below the crystal."]}, "run_times": {"this_property": ["r²SCAN relaxation in a fixed cell, 7 runs (10 atoms, 210 k-points): from 11 s (2 steps) to 33 s (5 steps) on 16 vCPUs, summing to 2.3 min.", "r²SCAN single point with band energies, 3 runs (10 atoms): from 14 s (48 k-points, bands at 56 k-points) to 16 s (60 k-points, bands at 62 k-points) on 4 vCPUs (AMD EPYC), summing to 44 s.", "Together these used 39 vCPU-minutes."]}}